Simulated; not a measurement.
{"series": "Core levels of the products of the adsorption of the hydrogen halides on hydroxylated α-Al₂O₃(0001), with 15.3 bridging OH per nm²", "what_changes": "the halogen", "about": "These values are gathered from the members' own records, and the series may have further members that aren't given here. A pair of members is compared in the methods that have both. The methods disagree on it if two put it in opposite orders, each by more than any stated margin, and it's otherwise too close to tell if one is within that margin. Signs are counted likewise. A percentage is null where the mean size is within the margin. Agreement between methods doesn't show that they're right.", "quantities": [{"quantity": "shift of the named atom's line from the free molecule's, in eV", "methods_and_checks": ["Plane-wave PAW DFT in VASP 6.6.1, as the difference of total energies with and without a core hole, corrected on a surface for the hole's periodic images. Each functional takes the same structure, which r²SCAN+rVV10 in our DFT code relaxed, mostly from a learned potential's proposal. Each element's binding energies are tied to one measured line, so the functionals' agreement on their size shows little, and it's their changes between members that test them. The runs have a frozen core, and on our test molecules r²SCAN's 2p shifts of Al, Si, P and S were on average 6 to 7% larger than all-electron PySCF's, by up to 0.6 eV, and some metals' were off by as large a share or more. A small shift whose initial- and final-state parts nearly cancel can be off by a larger one. A member with unlike atoms of an element gives the sort that its note names. Unless the quantity names an element, that atom can be of another element from one member to the next, as the one that binds comes first. Outside metals each face has its own zero, its vacuum level, so a change of binding energy between faces includes that of their potentials, and spectra wouldn't show it as it stands. Members can differ in their site and coverage, and their own records have the known errors."], "members": [{"member": "HCl", "note": "2p3/2 of Cl (which has no bond to the surface); counted from free HCl's Cl bonded to H; its sort is unchecked against measurements", "r²SCAN": -5.55, "HSE06": -5.62, "PBEsol": -5.44}, {"member": "HBr", "note": "3d5/2 of Br (which has no bond to the surface); counted from free HBr's Br bonded to H; its sort is unchecked against measurements", "r²SCAN": -5.24, "HSE06": -5.3, "PBEsol": -5.13}, {"member": "HI", "note": "3d5/2 of I (which has no bond to the surface); counted from free HI's I bonded to H; its sort is unchecked against measurements", "r²SCAN": -4.91, "HSE06": -4.95, "PBEsol": -4.79}], "agreement": {"margin": 0.1, "all methods": {"on_each_member's_sign": {"agree": 3, "disagree": 0}, "on_each_pair's_order": {"agree": 3, "disagree": 0}}, "HSE06 against r²SCAN": {"on_each_member's_sign": {"agree": 3, "disagree": 0}, "on_each_pair's_order": {"agree": 3, "disagree": 0}, "mean_difference": -0.0567, "mean_absolute_difference_as_percent_of_the_mean_size": 1.1, "mean_absolute_difference_in_changes_between_members_as_percent_of_their_mean_size": 4.7}, "PBEsol against r²SCAN": {"on_each_member's_sign": {"agree": 3, "disagree": 0}, "on_each_pair's_order": {"agree": 3, "disagree": 0}, "mean_difference": 0.113, "mean_absolute_difference_as_percent_of_the_mean_size": 2.2, "mean_absolute_difference_in_changes_between_members_as_percent_of_their_mean_size": 1.6}}}, {"quantity": "shift from the substrate's own line, of a surface atom that the species has changed, in eV", "methods_and_checks": ["Plane-wave PAW DFT in VASP 6.6.1, as the difference of total energies with and without a core hole, corrected on a surface for the hole's periodic images. Each functional takes the same structure, which r²SCAN+rVV10 in our DFT code relaxed, mostly from a learned potential's proposal. Each element's binding energies are tied to one measured line, so the functionals' agreement on their size shows little, and it's their changes between members that test them. The runs have a frozen core, and on our test molecules r²SCAN's 2p shifts of Al, Si, P and S were on average 6 to 7% larger than all-electron PySCF's, by up to 0.6 eV, and some metals' were off by as large a share or more. A small shift whose initial- and final-state parts nearly cancel can be off by a larger one. A member with unlike atoms of an element gives the sort that its note names. Unless the quantity names an element, that atom can be of another element from one member to the next, as the one that binds comes first. Outside metals each face has its own zero, its vacuum level, so a change of binding energy between faces includes that of their potentials, and spectra wouldn't show it as it stands. Members can differ in their site and coverage, and their own records have the known errors."], "members": [{"member": "HCl", "note": "1s of surface O bonded to 2 H and 2 Al; its sort is unchecked against measurements", "r²SCAN": 3.12, "HSE06": 3.13, "PBEsol": 2.92}, {"member": "HBr", "note": "1s of surface O bonded to 2 H and 2 Al; its sort is unchecked against measurements", "r²SCAN": 3.22, "HSE06": 3.24, "PBEsol": 3.01}, {"member": "HI", "note": "1s of surface O bonded to 2 H and 2 Al; its sort is unchecked against measurements", "r²SCAN": 3.28, "HSE06": 3.31, "PBEsol": 3.07}], "agreement": {"margin": 0.1, "all methods": {"on_each_member's_sign": {"agree": 3, "disagree": 0}, "on_each_pair's_order": {"agree": 1, "disagree": 0, "too_close_to_tell": 2}}, "HSE06 against r²SCAN": {"on_each_member's_sign": {"agree": 3, "disagree": 0}, "on_each_pair's_order": {"agree": 1, "disagree": 0, "too_close_to_tell": 2}, "mean_difference": 0.02, "mean_absolute_difference_as_percent_of_the_mean_size": 0.6, "mean_absolute_difference_in_changes_between_members_as_percent_of_their_mean_size": 12.5}, "PBEsol against r²SCAN": {"on_each_member's_sign": {"agree": 3, "disagree": 0}, "on_each_pair's_order": {"agree": 1, "disagree": 0, "too_close_to_tell": 2}, "mean_difference": -0.207, "mean_absolute_difference_as_percent_of_the_mean_size": 6.4, "mean_absolute_difference_in_changes_between_members_as_percent_of_their_mean_size": 6.3}}}]}